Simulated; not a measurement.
{"formula": "PaPdSi", "space_group": "P3m1", "property": "optical response and colour of a metal", "method": {"name": "r²SCAN", "program": "dft", "known_error": "In our tests on 21 metals, its reflectance near 633 nm missed the measured one by 4 percentage points in the median, but by 19 to 28 in copper, TiN and AuAl₂, and in an earlier test by 38 in VN."}, "notes": ["The spectrum is that of independent particles, without local fields or spin–orbit coupling. The free electrons' damping isn't calculated, but taken as 0.1 eV. The transitions between bands are smeared by 0.1 eV, and their lifetimes, which would smooth peaks and dips, are left out.", "A reflectance is a flat surface's at normal incidence, and the colour is that of its mirror reflection in daylight. They and ε are means over polarisations. The film is free-standing and has that mean ε, and the sunlight is AM1.5G. The sphere is far smaller than the wavelength, and a value for a range is a mean over photon energy. The dip is the lowest clear local minimum from 390 to 750 nm, and its place is only rough.", "Correlation, which makes the electrons of a narrow f band heavier, is left out, so the real plasma energies are probably lower. r²SCAN misplaces the f levels of Pa, so the transitions from or to them are unreliable.", "The lowest plasmon is taken as the first energy at which ε₁ rises through zero with an ε₂ under 2, or under 5 if that zero is sharp. The strongest peak of energy loss can lie far higher.", "The remaining notes are on the crystal's structure and ground state.", "Few compounds of Pa have been made, so a missing competing phase is likelier than usual.", "DFT can miss strong correlation in the 5f bands of protactinium, so the real states at the Fermi level may be quite different."], "structure": {"cell": {"a": 4.218, "c": 3.779}, "sites": [["Pa", "1a", 0, 0, 0], ["Pd", "1b", "1/3", "2/3", 0.4743], ["Si", "1c", "2/3", "1/3", 0.5205]], "relaxed_in": "r²SCAN", "starting_structure": "a calculated one from the Open Quantum Materials Database"}, "values": {"unscreened_plasma_energy_of_free_electrons_eV": 2.7, "least_unscreened_plasma_energy_over_polarisations_eV": 2.03, "polarisation_of_plasmon_and_onset": "along c", "lowest_plasmon_eV": 7.9, "interband_onset_eV": null, "reflectance_percent": {"450 nm": 51, "550 nm": 49, "633 nm": 58, "650 nm": 57}, "permittivity_at_633_nm": {"ε1": -1.4, "ε2": 27}, "dip_in_reflectance": {"wavelength_nm": 520, "reflectance_percent": 46}, "interband_ε2": {"0.5 eV": 19, "0.75 eV": 36, "1 eV": 26, "1.25 eV": 29, "1.5 eV": 36, "2 eV": 25, "3 eV": 13, "5 eV": 13}, "plasmonic_quality_−ε1/ε2_at_633_nm": 0.05, "colour_CIELAB": {"L*": 76, "a*": 7, "b*": 0, "C*": 7}, "sunlight_absorbed_by_an_opaque_piece_percent": 45, "daylight_through_a_10_nm_film_percent": 25, "width_of_hyperbolic_range_eV": 0.0, "absorption_of_a_small_sphere_in_water_um2_per_um3": {"400 to 700 nm": 14, "700 to 1350 nm": 4.3}, "mean_interband_ε2_from_800_to_2500_nm": 31}, "ground_state": {"method": "r²SCAN", "program": "dft", "energy_above_hull_meV_per_atom": 0, "magnetic_order": "none"}, "notes_on_the_results": {"notes": ["The free electrons' plasma energy is 2.70 eV (2.0 across c and 3.7 along c). The plasmon is given for light polarised along c, where the crystal conducts best. That polarisation's ε₁ first rises through zero at 0.40 eV, but with an ε₂ of 30 that is too damped to count as a plasmon. The lowest zero that is sharp, or has little loss, is the plasmon at 7.90 eV. By axis, the lowest plasmons are: none under 8 eV (a zero at 0.30 eV is too damped) across c and 7.90 eV (a zero at 0.40 eV is too damped) along c.", "Up to 8 eV, the mean ε₂ of the transitions between bands has local peaks of 38 at 0.7 eV, 37 at 1.5 eV and 13 at 4.9 eV. For light polarised along c, the ε₂ of the transitions between bands is already over 1 at 0.3 eV, the lowest energy that is looked at, so no onset is given. A clear window, in which it stays under 1 just above the plasmon, is looked for only where the plasmon lies under 5 eV.", "At 633 nm, by axis, ε is −2.3 + 34i across c and 0.28 + 13i along c. Depending on the polarisation, it reflects 63% across c and 46% along c, a contrast of 17 points.", "Between 0.5 and 5 eV, a small sphere of it in water absorbs with its most prominent peak at 3.60 eV, where its cross-section for each volume is 33 μm² per μm³ and ε is 0.77 + 7.4i for the polarisation that absorbs most. The sphere's plasmon needs ε₁ near −3.5 and a small ε₂.", "From 2.58 eV to 3.48 eV, ε₁ is negative for one polarisation and positive for another, and that is the widest of several such stretches. But to count as hyperbolic it has to be larger in size than ε₂ in both, and no such range is 0.05 eV wide. Within that stretch it comes nearest at 3.12 eV, where ε is −4.8 + 10i across c and 7.6 + 12i along c."]}, "run_times": {"this_property": ["r²SCAN single point with independent-particle optics (3 atoms, 1,152 k-points, 53 bands, k·p interpolation between the k-points): 45 s on 4 vCPUs (Intel Xeon)."]}}